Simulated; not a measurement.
{"formula": "Y3Zn7Ga4", "space_group": "C2/m", "property": "optical response and colour of a metal", "method": {"name": "r²SCAN", "program": "dft", "known_error": "In our tests on 21 metals, its reflectance near 633 nm missed the measured one by 4 percentage points in the median, but by 19 to 28 in copper, TiN and AuAl₂, and in an earlier test by 38 in VN."}, "notes": ["The spectrum is that of independent particles, without local fields or spin–orbit coupling. The free electrons' damping isn't calculated, but taken as 0.1 eV. The transitions between bands are smeared by 0.1 eV, and their lifetimes, which would smooth peaks and dips, are left out.", "A reflectance is a flat surface's at normal incidence, and the colour is that of its mirror reflection in daylight. They and ε are means over polarisations. The film is free-standing and has that mean ε, and the sunlight is AM1.5G. The sphere is far smaller than the wavelength, and a value for a range is a mean over photon energy.", "The lowest plasmon is taken as the first energy at which ε₁ rises through zero with an ε₂ under 2, or under 5 if that zero is sharp. The strongest peak of energy loss can lie far higher. Over 8 eV ε₁ often grazes zero, so the plasmon can be many eV wide, and another zero could have counted. Its energy hasn't been tested against measurement."], "structure": {"cell": {"a": 15.62, "b": 4.21, "c": 9.422, "beta": 126.86}, "sites": [["Y", "2a", 0, 0, 0], ["Y", "4i", 0.3015, 0, 0.3013], ["Zn", "2c", 0, 0, 0.5], ["Zn", "4i", 0.1445, 0, 0.4225], ["Zn", "4i", 0.3434, 0, 0.9805], ["Zn", "4i", 0.4981, 0, 0.6914], ["Ga", "4i", 0.1402, 0, 0.86], ["Ga", "4i", 0.3451, 0, 0.7167]], "relaxed_in": "r²SCAN", "starting_structure": "a calculated one from the Alexandria database"}, "values": {"unscreened_plasma_energy_of_free_electrons_eV": 3.55, "least_unscreened_plasma_energy_over_polarisations_eV": 2.88, "polarisation_of_plasmon_and_onset": "in the direction in which the crystal conducts best", "lowest_plasmon_eV": 13.81, "interband_onset_eV": null, "reflectance_percent": {"450 nm": 57, "550 nm": 58, "633 nm": 61, "650 nm": 61}, "permittivity_at_633_nm": {"ε1": -3.7, "ε2": 26}, "interband_ε2": {"0.5 eV": 51, "0.75 eV": 42, "1 eV": 40, "1.25 eV": 46, "1.5 eV": 36, "2 eV": 25, "3 eV": 18, "5 eV": 7.9}, "plasmonic_quality_−ε1/ε2_at_633_nm": 0.14, "colour_CIELAB": {"L*": 81, "a*": 1, "b*": 2, "C*": 2}, "sunlight_absorbed_by_an_opaque_piece_percent": 39, "daylight_through_a_10_nm_film_percent": 19, "width_of_hyperbolic_range_eV": 0.0, "absorption_of_a_small_sphere_in_water_um2_per_um3": {"400 to 700 nm": 13, "700 to 1350 nm": 3.7}, "mean_interband_ε2_from_800_to_2500_nm": 42}, "ground_state": {"method": "r²SCAN", "program": "dft", "energy_above_hull_meV_per_atom": 18, "magnetic_order": "none"}, "notes_on_the_results": {"notes": ["The free electrons' plasma energy is 3.55 eV (4.3 along b, 3.4 at 19° from c and 2.9 at 18° from a). The plasmon is given for light polarised in the direction in which the crystal conducts best. That polarisation's ε₁ first rises through zero at 1.08 eV, but with an ε₂ of 26 that is too damped to count as a plasmon. The lowest zero that is sharp, or has little loss, is the plasmon at 13.81 eV.", "For light polarised in the direction in which the crystal conducts best, the ε₂ of the transitions between bands is already over 1 at 0.3 eV, the lowest energy that is looked at, so no onset is given. A clear window, in which it stays under 1 just above the plasmon, is looked for only where the plasmon lies under 5 eV.", "At 633 nm, by axis, ε is −9.6 + 24i at 18° from c, −4.3 + 28i at 19° from a and 2.9 + 25i along b. Depending on the polarisation, the reflectance runs from 56 to 64%, a contrast of 9 points by the unrounded values.", "The absorption of a small sphere of it in water has no strong, clear peak between 0.5 and 5 eV, but rises to 63 μm² per μm³ by 5 eV. The sphere's plasmon needs ε₁ near −3.5 and a small ε₂.", "From 1.25 eV to 2.27 eV, ε₁ is negative for one polarisation and positive for another, and that is the widest of several such stretches. But to count as hyperbolic it has to be larger in size than ε₂ in both, and no such range is 0.05 eV wide. Within that stretch it comes nearest at 1.53 eV, where ε is −7.8 + 41i at 7° from c and 5.3 + 29i along b."]}, "run_times": {"this_property": ["r²SCAN single point with independent-particle optics (14 atoms, 240 k-points, 120-point k-mesh for the optics, 174 bands, k·p interpolation between the k-points): 46 s on 16 vCPUs (AMD EPYC)."]}}